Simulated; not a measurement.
{"formula": "RbCdInF6", "space_group": "Imma", "property": "spin–orbit splittings at the band edges", "method": {"name": "r²SCAN with spin–orbit coupling", "program": "dft", "known_error": "In our tests on 11 semiconductors with no atom heavier than tellurium, r²SCAN's split-off energies were typically 5% under the measured ones (in Carrier and Wei, arXiv:cond-mat/0403409), while its gaps are usually too narrow, and its spin splittings have had only one test against measurement (Sakano et al., arXiv:1205.3005)."}, "notes": ["The bands, and so the gap, were made self-consistent with spin–orbit coupling, with no atom moved.", "The crystal has an inversion, which with time reversal keeps every level twofold, so no band's spins are split.", "The remaining notes are on the crystal's structure and ground state.", "The gap of a halide in r²SCAN is typically 25 to 35% too narrow, by our tests."], "structure": {"cell": {"a": 7.651, "b": 7.99, "c": 11.294}, "sites": [["Rb", "4e", 0, 0.25, 0.5858], ["Cd", "4c", 0.25, 0.25, 0.25], ["In", "4a", 0, 0, 0], ["F", "4e", 0, 0.25, 0.3398], ["F", "4e", 0, 0.25, 0.9449], ["F", "16j", 0.1965, 0.0418, 0.1212]], "relaxed_in": "r²SCAN", "starting_structure": "a calculated one from the Alexandria database"}, "values": {"r²SCAN_gap_without_the_coupling_eV": 4.08, "r²SCAN_gap_with_the_coupling_eV": 4.07, "valence_top_at": "Γ", "conduction_bottom_at": "Γ", "valence_spin_splitting_meV": 0, "valence_spin_splitting_coefficient_α_eV_Å": 0, "conduction_spin_splitting_meV": 0, "conduction_spin_splitting_coefficient_α_eV_Å": 0}, "ground_state": {"method": "r²SCAN", "program": "dft", "energy_above_hull_meV_per_atom": 56, "magnetic_order": "none"}, "notes_on_the_results": {"notes": ["Without the coupling, neither edge is a threefold level that lies clear of the other bands, so no split-off energy is given."]}, "run_times": {"this_property": ["r²SCAN+SOC single point with band energies (18 atoms, 3×3×3 k-mesh, with a search for the band edges over many further k-points): 17 s on 16 vCPUs (Intel Xeon)."]}}